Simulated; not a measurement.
{"formula": "RuS2", "space_group": "Pa-3", "property": "each d shell's own U and V, and the gap and moments with them", "method": {"name": "linear response for U and V, starting from the crystal as relaxed in r²SCAN", "program": "dft", "settings": {"element": "Ru"}, "run_in": "PBEsol+U+V", "as_run": ["The DFT code calculated U and V by linear response in PBEsol, without spin and with no atom moved, and repeated that until they were self-consistent."], "by_quantity": ["band gap: PBEsol with its own U and V"], "in_general": "U, the repulsion within a d shell, and V, that with the ligands' p shells, come from their occupations' response to shifted levels, self-consistently in PBEsol, on the ground state's structure and magnetic order. A U belongs to its functional and orbitals, here the 2+ ions'. Gaps missed measured ones by 0.7 eV on average. A 3d oxide's valence top can be falsely O p, as in LiCoO₂. The DFT code calculates the states, their responses and each U and V. Our own scripts take means, gaps and orbitals' shares from its outputs, and the middle of any V that it gives only as a range.", "caveats": ["U and V are calculated, but the orbitals on which they act were chosen here partly for giving gaps nearer to some measured ones, perhaps including this crystal's."]}, "notes": ["The DFT code calculated U and V by linear response in PBEsol, without spin and with no atom moved, and repeated that until they were self-consistent."], "values": {"mean_U_by_linear_response_in_eV": 5.79, "mean_V_to_the_ligands_by_linear_response_in_eV": 0.55, "band_gap_by_PBEsol+U+V_in_eV": 1.35, "largest_moment_of_an_atom_by_PBEsol+U+V_in_μB": 0, "d_share_of_the_valence-band_top_by_PBEsol+U+V_in_%": 24}, "structure": {"cell": {"a": 5.632}, "sites": [["Ru", "4a", 0, 0, 0], ["S", "8c", 0.3878, 0.3878, 0.3878]], "relaxed_in": "r²SCAN", "starting_structure": "a measured one from the Crystallography Open Database"}, "notes_on_the_results": {"notes": ["U: Ru 5.79 eV. V: Ru–S 0.55 eV at 2.36 Å.", "Raising the d levels of one Ru atom drives electrons out of its shell at 0.378 per eV with the potential held, and at 0.125 once the other electrons have responded. U is roughly the difference of those two rates' reciprocals.", "Occupations of the natural d orbitals, out of 1: Ru, 7.08 electrons, 0.93, 0.90 × 2, 0.40 × 2 of each spin.", "Band gap: U and V give 1.35 eV, the same U alone gives 1.37 eV, and plain PBEsol gives 0.63 eV.", "Within 0.3 eV of the k-mesh's band edges, the valence band is 72% S p and 24% Ru d, and the conduction band 87% S p. Here d is counted on the 2+ ions' orbitals."]}, "run_times": {"this_calculation": ["PBEsol+U+V self-consistent Hubbard parameters by DFPT with ground states and bands (12 atoms, 2×2×2 k-mesh, 4-point q-mesh): 61 s on 4 vCPUs (AMD EPYC)."]}}